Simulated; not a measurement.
{"material": "amorphous Sb₃₇Ge₁₈Te₄₅", "family": "selector and phase-change alloys", "design": {"base": "Te", "second": "Sb", "second_percent": 37, "third": "Ge", "third_percent": 18, "fourth": null, "fourth_percent": 0}, "nominal_atomic_percent": {"Ge": 18.0, "Sb": 37.0, "Te": 45.0}, "method": "A learned potential (a NEP) cooled 6 melts of about 100 atoms (starting temperature 1200 K) at 0.7 to 6.3 K/ps, under 0.3 GPa, and another, PET-MAD, annealed them. r²SCAN+rVV10 then relaxed each glass's atoms and volume at 0 K. The melts were cooled under a load, which was chosen to bring six trial glasses near their measured densities. So fast a quench leaves more disorder than a real glass has, and the composition may really crystallise or unmix. The cells were relaxed in r²SCAN+rVV10 at one k-point, without spin, first by VASP and then more tightly by our DFT code, which moved a cell's atoms by up to 1.07 Å. The density, the neighbours, the spectrum and HSE06's levels are our DFT code's, of the cells as it left them. The moduli, the formation energy and any dielectric constant are VASP's, of the cells as VASP had left them. A cell counts as relaxed if no force is over 0.15 eV/Å. A learned potential proposes how the ions follow a strain or a field, and directions in which it slides are pinned. That can leave one cell's modulus a fifth too high. The moduli are Voigt's averages, an upper bound. Neighbours are counted within 0.4 Å of the sum of their covalent radii but not across four-membered rings, and their means are over the atoms. The mean bond length averages each kind of bond's median. The formation energy is from the elements' crystals and molecules, whose runs had their own cutoff and k-meshes, with no correction. The electrons' responses are plain r²SCAN's. The spectrum is our DFT code's, of independent electrons on a 2×2×2 mesh, with the empty bands raised by HSE06's shift. Tauc's line is fitted where α is 100,000 to 400,000 per cm. The index is at 1550 nm, from that spectrum alone. The index leaves out the defects' absorption, below the Tauc gap or under 0.25 eV in r²SCAN. A nearly gapless cell's index can be a fifth from the others'. In plain r²SCAN the mean gap of the cells is 0.45 eV at Γ, but 0.24 eV on the spectrum's mesh, so a gap at Γ can overstate a cell's band gap.", "check_against_measurements": {"summary": "Against measurements on chalcogenide films and glasses, this method's mean error, and its root-mean-square error in a change, were: density 3% low and 4% (32 cases, and 1 with no value); Young's modulus 14% low and 20% (32 cases); index 7% high and 11% (18 cases); dielectric constant κ 4% high and 24% (8 cases, and 2 with no value); Tauc gap 22% low and 29% (27 cases). Over amorphous materials of all sorts, they were 1% high and 2% for 50 bond lengths, and 1% high and 13% for 53 coordination numbers. Between like materials the Tauc gap did no better than predicting no change. There were too few cases to judge dielectric constant κ. No formation energy or thermal conductivity was compared. The check didn't have our DFT code's relaxation, spectra and levels, so the errors with those are untested.", "properties": {"density": {"bar": "met", "least_change_taken_as_resolved": "10%"}, "Young's modulus": {"bar": "missed, with an error in a change of 20%, against a bar of 13% and 44% for predicting no change", "least_change_taken_as_resolved": "22%"}, "refractive index": {"bar": "missed, with an error in a change of 11%, against a bar of 3.5% and 22% for predicting no change", "least_change_taken_as_resolved": "13%"}, "mean bond length": {"bar": "missed, with an error in a change of 2.7% among films, against a bar of 2% and 22% for predicting no change", "least_change_taken_as_resolved": "4%"}, "mean coordination number": {"bar": "missed, with an error in a change of 13% (15% among films), against a bar of 10% and 69% for predicting no change", "least_change_taken_as_resolved": "17%"}}, "failed": {"Tauc gap, between like materials": "an error in a change of 29%, against a bar of 9% and 24% for predicting no change"}}, "density_g_per_cm3": {"mean": 5.808, "standard_error": 0.02, "cells": 6}, "youngs_modulus_gpa": null, "refractive_index": null, "tauc_gap_ev": {"mean": 0.478, "standard_error": 0.04, "cells": 6}, "mean_coordination": {"mean": 2.853, "standard_error": 0.021, "cells": 6}, "mean_bond_length_angstrom": {"mean": 2.818, "standard_error": 0.01, "cells": 6}, "formation_energy_ev_per_atom": {"mean": 0.055, "standard_error": 0.004, "cells": 6}, "reuss_lower_bound_on_youngs_modulus_gpa": null, "neighbours": {"Ge": {"Ge": {"number": 0.407, "median_distance_angstrom": 2.532}, "Sb": {"number": 0.704, "median_distance_angstrom": 2.712}, "Te": {"number": 2.343, "median_distance_angstrom": 2.724}}, "Sb": {"Ge": {"number": 0.342, "median_distance_angstrom": 2.712}, "Sb": {"number": 1.216, "median_distance_angstrom": 2.921}, "Te": {"number": 1.658, "median_distance_angstrom": 2.884}}, "Te": {"Ge": {"number": 0.937, "median_distance_angstrom": 2.724}, "Sb": {"number": 1.363, "median_distance_angstrom": 2.884}}}, "spectrum": {"note": "Near and below the gap it includes the defect states that so fast a quench leaves. There one cell's transition can dominate, and so coarse a mesh can exaggerate it. Points that those lowest transitions dominate are left out.", "photon_energy_ev": [1.0, 1.5, 2.0, 2.5, 3.0, 3.5], "epsilon_2": [11.601, 18.295, 22.194, 22.115, 20.291, 16.824]}, "each_cells_hse06_gap_between_levels_at_gamma_ev": [0.813, 0.456, 0.693, 0.501, 0.785, 0.658], "hse06_shift_of_the_spectrum_ev": 0.235, "each_cells_refractive_index": [5.664, 5.327, 5.155, null, 4.767, 5.168], "notes_on_the_results": {"why_null": "Values of refractive_index and each_cells_refractive_index that aren't known to be sound are left out. Values of youngs_modulus_gpa and reuss_lower_bound_on_youngs_modulus_gpa that aren't known to be sound are left out.", "remarks": ["3 of the 6 melts showed Bragg peaks at first, and ended amorphous only when cooled again, faster.", "Cell 1 gave no response to a field. As VASP had left it, its gap in r²SCAN is under 0.25 eV on the spectrum's finer mesh, which is too narrow for a finite field, and its response is left out.", "Cell 2 gave no response to a field. As VASP had left it, its gap in r²SCAN is under 0.25 eV, which is too narrow for a finite field.", "Cell 3 gave no response to a field. As VASP had left it, its electrons didn't converge along every axis, and its response is left out.", "Cell 4 gave no response to a field. As VASP had left it, its gap in r²SCAN is under 0.25 eV on the spectrum's finer mesh, which is too narrow for a finite field, and its response is left out.", "HSE06's highest filled and lowest empty levels at Γ may be a defect's.", "HSE06's shift is how much further apart it puts the six levels on each side of the gap, on average, than r²SCAN does.", "Tauc's line is fitted to the cells' mean r²SCAN spectrum of independent electrons, raised by HSE06's shift, where α is 100,000 to 400,000 cm⁻¹.", "The cells that have a spectrum have a mean density of 5.808 g/cm³."]}, "run_times": ["melt and quench on a learned NEP in LAMMPS, and an anneal on PET-MAD-S 1.6, 6 runs (98 to 102 atoms): 828 to 1,174 s each on 4 vCPUs (AMD EPYC).", "r²SCAN+rVV10 relaxation in our DFT code, 6 runs (98 to 102 atoms): 66 to 269 s each on 8 vCPUs (AMD EPYC).", "r²SCAN optical spectrum and HSE06 levels in our DFT code, 6 runs (98 to 102 atoms): 107 to 218 s each on 16 vCPUs (AMD EPYC, Intel Xeon)."]}